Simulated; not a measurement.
{"formula": "HgZnTe2", "space_group": "Pmc2_1", "property": "Bader charges", "method": {"name": "r²SCAN+rVV10, with Bader's analysis of the density", "program": "our DFT code", "known_error": "In our tests on over 100 crystals, our DFT code's and VASP's mean charges of an element differed by 0.01 e in the median, and by about 0.3 e at most, in perchlorates, where our DFT code's match a calculation with all the electrons."}, "notes": ["A Bader charge is not an oxidation state: in a salt it's usually smaller, and in an alloy it also counts how the atoms share the space.", "Our own script averages the atoms' charges, and gives any maximum of the density on a bond between two like atoms of a non-metal or metalloid to those atoms.", "The values leave out spin–orbit coupling.", "The remaining notes are on the crystal's structure and ground state.", "The ground state's two gaps alone don't show whether spin–orbit coupling has inverted the bands.", "Without spin–orbit coupling, a narrow gap in r²SCAN+rVV10 of a compound of Sb, Te, Hg or Tl can be too wide as well as too narrow.", "With spin–orbit coupling a gap in r²SCAN+rVV10 is usually too narrow, unless the bands are inverted, so it needn't be nearer the real one than the gap without."], "structure": {"cell": {"a": 4.421, "b": 7.71, "c": 7.327}, "sites": [["Hg", "2a", 0, 0.1731, 0], ["Zn", "2b", 0.5, 0.3364, 0.4907], ["Te", "2a", 0, 0.1769, 0.3834], ["Te", "2b", 0.5, 0.3497, 0.8512]], "relaxed_in": "r²SCAN+rVV10", "starting_structure": "a calculated one from the Alexandria database"}, "values": {"mean_charges_e": {"Hg": 0.17, "Zn": 0.6, "Te": -0.39}, "mean_basin_volumes_Å3": {"Hg": 29.1, "Zn": 17.1, "Te": 39.3}}, "ground_state": {"method": "r²SCAN+rVV10", "program": "our DFT code", "energy_above_hull_meV_per_atom": 13, "magnetic_order": "none"}, "notes_on_the_results": {"notes": ["The remaining notes are on the crystal's structure and ground state.", "Another structure of this formula, one built by analogy in space group I-42d, lies 10 meV per atom below the crystal."]}, "run_times": {"this_property": ["Our DFT code, r²SCAN+rVV10 single point with Bader charges (8 atoms, 160 k-points): 34 s on 4 vCPUs (AMD EPYC)."]}}